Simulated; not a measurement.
{"formula": "Rb2GdInO4", "space_group": "P-3m1", "property": "effective masses", "method": {"name": "r²SCAN without spin–orbit coupling or phonons, as the bare bands' conductivity masses, averaged over each edge's carriers at 300 K", "program": "The DFT code and BoltzTraP2 26.3.1", "known_error": "We have no test on magnets, whose masses depend strongly on the functional."}, "notes": ["A carrier's mass is the harmonic mean over directions.", "The distance to the next band is the least at one k-point, among the states within 0.1 eV of the edge.", "The masses are averaged over magnetic domains.", "Spin–orbit coupling on its heavy atoms can change the masses markedly.", "The moments are held in their order, which a real crystal may have lost at 300 K. Another order, even of nearly the same energy, can halve or double a heavy mass.", "Values are capped at 50 mₑ. A heavier mass is only rough, and the interpolation's noise can make it far too light.", "The remaining notes are on the crystal's structure and ground state.", "The gap of an oxide of Zn, Cd, In or tetravalent Sn in r²SCAN is often half the real one.", "r²SCAN can choose the wrong magnetic order, or give one to a crystal that really has none."], "structure": {"cell": {"a": 3.448, "c": 12.891}, "sites": [["Rb", "2d", "1/3", "2/3", 0.2561], ["Gd", "1a", 0, 0, 0], ["In", "1b", 0, 0, 0.5], ["O", "2d", "1/3", "2/3", 0.5841], ["O", "2d", "1/3", "2/3", 0.9071]], "relaxed_in": "r²SCAN", "starting_structure": "a calculated one from the Open Quantum Materials Database"}, "values": {"electron_mass_mₑ": 0.5, "electron_masses_by_direction_mₑ": {"in the ab plane": 0.37, "along c": 1.7}, "electron_density_of_states_mass_mₑ": 0.55, "effective_density_of_conduction_states_at_300_K_per_cm3": 1e+19, "distance_to_the_next_conduction_band_of_its_spin_eV": 1.7, "hole_mass_mₑ": 2.5, "hole_masses_by_direction_mₑ": {"in the ab plane": 1.6, "along c": "over 50"}, "hole_density_of_states_mass_mₑ": 4.1, "effective_density_of_valence_states_at_300_K_per_cm3": 2.1e+20, "distance_to_the_next_valence_band_of_its_spin_eV": 0.01}, "ground_state": {"method": "r²SCAN", "program": "dft", "energy_above_hull_meV_per_atom": 17, "magnetic_order": "antiferromagnetic"}, "notes_on_the_results": {"notes": ["Holes: 1.64 mₑ in the ab plane and 460 along c, with a harmonic mean of 2.45. Their density-of-states mass, with all bands and valleys, is 4.13 mₑ. At the edge's own wavevector, the next band of its spin lies 0.09 eV lower. Among the states within 0.1 eV of the edge, that vertical distance falls to about 0.01 eV.", "The magnetic cell is twice as large as the crystal's primitive cell. That folds the bands, so the next band can be the same one, brought from another wavevector."]}, "run_times": {"this_property": ["r²SCAN single point with band energies, 6 runs (16 atoms, 288 k-points, spin-polarised): from 33 s (bands at 206 k-points) to 82 s (bands at 103 k-points) on 16 vCPUs, summing to 5.7 min.", "BoltzTraP2, band interpolation and Boltzmann transport (16 atoms, 12 bands, 605 irreducible k-points): 35 s on 4 vCPUs (AMD EPYC).", "Together these used 93 vCPU-minutes."]}}